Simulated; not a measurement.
{"formula": "Mg10Si3O14(OH)4", "space_group": "Pnnm", "property": "band gap under pressure", "method": {"name": "r²SCAN, from cells of slightly less and more volume with the shape and atoms relaxed, at 0 K", "program": "dft", "known_error": "In our tests of r²SCAN on nine mostly stiff crystals without moments, the gap's dE/d ln V was on average 1.0 eV from the measured one and its dE/dP 7 meV per GPa, though a soft crystal's error per GPa can be many times that."}, "notes": ["The remaining notes are on the crystal's structure and ground state.", "The measured crystal that matches it was made under high pressure, and may be only metastable at normal pressure.", "The gap in r²SCAN is typically 20 to 30% too narrow, by our tests."], "values": {"gap_slope_with_pressure_meV_per_GPa": 63.4, "gap_slope_with_log_volume_eV": -9.63, "least_direct_gap_slope_with_log_volume_eV": -9.63, "hydrostatic_bulk_modulus_GPa": 152}, "measured": ["Measured: bulk modulus 153.83 GPa (superhydrous B, Hill average of single-crystal elastic constants).", "Measured: bulk modulus 142.6 GPa (superhydrous phase B, quartz pressure standard, diamond anvil cell).", "Measured: bulk modulus 132.2 GPa (superhydrous phase B, 300 K, Birch-Murnaghan fit, pressure derivative fixed at 5.8, in situ X-ray diffraction)."], "structure": {"cell": {"a": 5.098, "b": 13.979, "c": 8.718}, "sites": [["Mg", "4e", 0, 0, 0.3417], ["Mg", "4f", 0, 0.5, 0.3215], ["Mg", "4g", 0.3315, 0.1737, 0], ["Mg", "8h", 0.1577, 0.8235, 0.176], ["H", "8h", 0.0782, 0.1915, 0.3977], ["Si", "2a", 0, 0, 0], ["Si", "4g", 0.0144, 0.3763, 0], ["O", "4g", 0.0075, 0.2586, 0], ["O", "4g", 0.293, 0.5857, 0], ["O", "4g", 0.3043, 0.921, 0], ["O", "8h", 0.0181, 0.2475, 0.3413], ["O", "8h", 0.1447, 0.0733, 0.1452], ["O", "8h", 0.1681, 0.4135, 0.1565]], "relaxed_in": "r²SCAN", "starting_structure": "a measured one from the Crystallography Open Database"}, "ground_state": {"method": "r²SCAN", "program": "dft", "energy_above_hull_meV_per_atom": 19, "band_gap_eV": 6.09, "magnetic_order": "none"}, "notes_on_the_results": {"notes": ["With 2% less and more volume (steps of 0.02 in ln V), and the shape and atoms relaxed, the pressure changes by +3.17 and −2.91 GPa, which is a bulk modulus of 152 GPa. Each 1% of volume changes a by 0.35%, b by 0.33% and c by 0.32%.", "The r²SCAN gap changes by +194 meV when squeezed and by −192 meV when stretched, so dE/d ln V is −9.63 eV and dE/dP is 63.4 meV per GPa.", "The gap stays direct, so the least direct gap has nearly the same slope."]}, "run_times": {"this_property": ["r²SCAN relaxation in a fixed cell, 6 runs (70 atoms, 60 k-points): from 28 s (2 steps) to 2.0 min (5 steps) on 16 vCPUs (Intel Xeon), summing to 6.3 min.", "r²SCAN single point with band energies, 3 runs (70 atoms, 16 k-points): from 31 s (bands at 27 k-points) to 40 s (bands at 42 k-points) on 16 vCPUs (Intel Xeon), summing to 1.7 min.", "Together these used 2.1 vCPU-hours."]}}